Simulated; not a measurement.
{"formula": "SrZrAs2", "space_group": "R3m", "property": "electric field gradients and quadrupole couplings", "method": {"name": "r²SCAN+rVV10", "program": "dft", "known_error": "In our tests on 74 crystals, 83 quadrupole couplings of various elements lay typically 10% from the measured ones, and within 25% four times in five, though small ones can be far off."}, "notes": ["The gradients are for atoms at rest. Vzz is the tensor's principal value of largest size. A coupling is the size of eQVzz/h, for the isotope's tabulated quadrupole moment Q (Stone, IAEA, INDC(NDS)-0833, 2021). A site's number counts its element's sites in the structure's order."], "caution": "Some of these results are doubtful; see the notes after them.", "values": {"sites": {"Sr": {"Vzz_1e21_V_per_m2": -6.14, "asymmetry": 0.0, "isotope": "87Sr", "quadrupole_coupling_size_MHz": 45.3, "highest_NQR_line_MHz": 7.55}, "Zr": {"Vzz_1e21_V_per_m2": -2.89, "asymmetry": 0.0, "isotope": "91Zr", "quadrupole_coupling_size_MHz": 12.3, "highest_NQR_line_MHz": 3.7}, "As1": {"Vzz_1e21_V_per_m2": -0.35, "asymmetry": 0.0, "Vzz_axis": "along c", "isotope": "75As", "quadrupole_coupling_size_MHz": 2.67, "highest_NQR_line_MHz": 1.33}, "As2": {"Vzz_1e21_V_per_m2": -0.67, "asymmetry": 0.0, "Vzz_axis": "along c", "isotope": "75As", "quadrupole_coupling_size_MHz": 5.05, "highest_NQR_line_MHz": 2.52}}}, "structure": {"cell": {"a": 3.996, "c": 21.725}, "sites": [["Sr", "3a", 0, 0, 0], ["Zr", "3a", 0, 0, 0.171], ["As", "3a", 0, 0, 0.5732], ["As", "3a", 0, 0, 0.7658]], "relaxed_in": "r²SCAN+rVV10", "starting_structure": "a calculated one from the Alexandria database"}, "ground_state": {"method": "r²SCAN+rVV10", "program": "dft", "energy_above_hull_meV_per_atom": 81, "magnetic_order": "none"}, "notes_on_the_results": {"notes": ["At As1, a coarser mesh of k-points changes the gradient by 12%.", "At As2, a coarser mesh of k-points changes the gradient by 7%.", "By Löwdin's projections, As1's p orbital along the axis of Vzz holds 1.32 electrons, and the two across it 1.32 each on average; As2's p orbital along the axis of Vzz holds 1.33 electrons, and the two across it 1.32 each on average. These counts move charge from anions to cations, so they compare only between sites with like neighbours, and to about 0.03 electron. In our tests an imbalance of under 0.2 electron followed the gradient poorly.", "At Sr and Zr, a coarser mesh of k-points may change the gradient by up to a quarter, or by 0.04 × 10²¹ V/m² where it is small.", "The remaining notes are on the crystal's structure and ground state.", "The crystal lies 81 meV per atom above another structure of this formula, one from Alexandria in space group R-3m."]}, "run_times": {"this_property": ["r²SCAN+rVV10 single point with electric field gradients, 2 runs (4 atoms): 15 s (4,624 k-points) and 31 s (10,976 k-points) on 16 vCPUs (Intel Xeon).", "r²SCAN+rVV10 single point (4 atoms, 2,646 k-points): 40 s on 4 vCPUs (Intel Xeon).", "Together these used 15 vCPU-minutes."]}}